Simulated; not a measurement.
{"formula": "Al2O3", "space_group": "R-3", "property": "relaxed structure and formation energy", "method": {"name": "r²SCAN", "program": "dft", "known_error": "On oxides and halides in our tests, it missed measured formation enthalpies by 0.07 eV per atom and volumes by 1% on average. Its competing phases and elements may have used any of our builds. Put on one zero, their energies agreed within 0.13 meV per atom in nine of ten, but about one magnetic run in fifty ended in another state."}, "notes": ["A learned potential took the relaxation's first steps, and DFT finished it. No distortion of lower symmetry was looked for, except any that an order of spins or orbitals brings, so the crystal may be unstable against one.", "The hull is built from a list of measured and predicted phases of these elements, in the same method. Most of those were relaxed by a learned potential and then loosely by DFT, which in a few left the potential's cell as it was.", "A label such as Al1 counts that element's sites, in the structure's order.", "The formation energy is relative to fcc Al and O₂ molecules.", "The gap in r²SCAN is typically 20 to 30% too narrow, by our tests."], "structure": {"cell": {"a": 4.802, "c": 13.406}, "sites": [["Al", "3a", 0, 0, 0], ["Al", "3b", 0, 0, 0.5], ["Al", "6c", 0, 0, 0.1932], ["O", "18f", 0.0119, 0.3124, 0.0918]], "relaxed_in": "r²SCAN", "before_relaxation": {"source": "a calculated one from the Alexandria database", "space_group": "R-3", "cell": {"a": 4.848, "c": 13.564}, "sites": [["Al", "3a", 0, 0, 0], ["Al", "3b", 0, 0, 0.5], ["Al", "6c", 0, 0, 0.1933], ["O", "18f", 0.0119, 0.3123, 0.0918]]}}, "values": {"formation_energy_eV_per_atom": -3.229, "energy_above_hull_meV_per_atom": 79, "cohesive_energy_eV_per_atom": 6.37, "band_gap_eV": 6.88, "gap_is_direct": false, "least_direct_gap_eV": 6.91, "density_g_per_cm3": 3.79, "volume_Å3_per_atom": 8.92, "magnetic_order": "none", "dimensions_of_bonding": 3, "is_polar": false, "nearest_neighbours_Å": {"Al–O": 1.83}, "neighbours": {"Al1": "6 O at 1.92 Å [AlO₆ octahedron, angles 83 to 97°]", "Al2": "6 O at 1.91 Å [AlO₆ octahedron, angles 85 to 95°]", "Al3": "6 O (3 at 1.83 and 3 at 2.00 Å) [AlO₆ octahedron, angles 79 to 108°]", "O": "4 Al at 1.83 to 2.00 Å"}, "shortest_distances_of_other_pairs_Å": {"Al–Al": 2.59}, "lowest_mixture_of_other_formulas": [{"formula": "Al5O8", "space_group": "P6_3mc", "share_of_atoms": 0.975, "formation_energy_eV_per_atom": -3.071, "structure_is_from": "the Materials Project"}, {"formula": "Al", "share_of_atoms": 0.025}], "energy_above_that_mixture_meV_per_atom": -234}, "measured": ["Measured on Al2O3 (phase not stated): band gap 8.8 eV.", "Measured on Al2O3 (α, corundum, R-3c): band gap 8.75 eV.", "Measured on Al2O3 (R-3c): band gap 9.0 eV.", "Measured on Al2O3 (sapphire, R-3c): band gap 9.0 eV.", "Measured on Al2O3 (phase not stated): band gap 8.86 eV.", "Measured on Al2O3 (α (corundum), R-3c): band gap 9.0 eV (approximate value).", "Measured on Al2O3 (hexagonal, R-3c): cohesive energy 6.342 eV per atom (0 K).", "Measured on Al2O3 (phase not stated): cohesive energy 3060 kJ/mol, or 6.343 eV per atom (enthalpy of atomization).", "Measured on Al2O3 (phase not stated): cohesive energy 6.428 eV per atom.", "Measured on Al2O3 (corundum, R-3c): density 4 g/cm³ (ruby).", "Measured on Al2O3 (phase not stated): density 3.99 g/cm³ (298 K).", "Measured on Al2O3 (hexagonal, R-3c): density 4 g/cm³.", "Measured on Al2O3 (phase not stated): formation enthalpy -1669.8 kJ/mol (298 K).", "Measured on Al2O3 (α, R-3c): formation enthalpy -1675.7 kJ/mol.", "Measured on Al2O3 (rhombohedral, R-3c): formation enthalpy -1675.7 kJ/mol (298 K).", "Measured on Al2O3 (R-3c): volume 8.47 Å³/atom (diffraction).", "Measured on Al2O3 (R-3c): volume 8.50 Å³/atom (diffraction)."], "notes_on_the_results": {"notes": ["Through its 6 O, Al1 shares faces with 2 Al, and corners with 12 Al (Al–O–Al 127 to 137°). Through its 6 O, Al2 shares edges with 6 Al, and corners with 6 Al (Al–O–Al 137°). Through its 6 O, Al3 shares a face with 1 Al, edges with 6 Al, and corners with 3 Al (Al–O–Al 127°).", "The crystal lies 79 meV per atom above another structure of this formula, a measured one (COD 2300448) in space group R-3c. That structure has a formation energy of −3.308 eV per atom and 8.5 Å³ per atom, and is listed with 10 atoms in its primitive cell. On its own mesh of k-points, that structure's gap is 7.1 eV in r²SCAN.", "No moments survive from a start with parallel spins.", "The band gap is indirect, from a point near k = (0.02, 0.16, 0) to Γ. At their nearest, the two edges' k-points lie 0.25 Å⁻¹ apart. The least direct gap lies at Γ. Here k is in the reciprocal axes of the conventional cell."]}, "run_times": {"relaxation_and_ground_state": ["The learned potential PET-MAD, first guess at the structure, which DFT may not use (10 atoms): 16 s on 4 vCPUs (AMD EPYC).", "r²SCAN single point, 2 runs (10 atoms): 10 s (100 k-points, spin-polarised) and 10 s (448 k-points) on 4 vCPUs (Intel Xeon).", "r²SCAN relaxation (10 atoms, 100 k-points, 5 steps): 12 s on 4 vCPUs (Intel Xeon).", "r²SCAN single point with band energies, 2 runs (10 atoms, 100 k-points): 6 s (bands at 22 k-points) and 10 s (bands at 139 k-points) on 4 vCPUs (Intel Xeon).", "Together these used 4.3 vCPU-minutes."]}}